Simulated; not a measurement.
{"formula": "Br", "space_group": "Cmce", "property": "phonon spectrum", "method": {"name": "harmonic phonons by finite displacements in r²SCAN+rVV10", "program": "Our DFT code for the forces and phonopy 4.13 for the interpolation, with our own scripts for the force constants and sums", "known_error": "In our tests of r²SCAN, 11 of 136 crystals with a measured structure had an imaginary mode, and in 7 crystals whose lowest mode was at 20i to 73i cm⁻¹, VASP's lay within 9 cm⁻¹ of it."}, "notes": ["The force constants are from frozen waves at 12 distinct wavevectors, on a superlattice that is at least 13 Å across.", "The zone's boundary is listed only where a wave doubles the cell.", "An element's Born charges are left out, though with three or more atoms in the cell they can raise longitudinal modes near Γ.", "The low modes, which move whole molecules or free atoms against one another, weren't tested against measurement.", "The dispersion's lines are in the reciprocal axes of the conventional cell, and run from Γ up to the wave that doubles the primitive cell. A point with * is interpolated, which is least sure for the lowest branches, and can make a real mode imaginary.", "A negative frequency is an imaginary one.", "Wavevectors q are in the reciprocal axes of the conventional cell."], "caution": "Some of these results are doubtful; see the notes after them.", "values": {"has_imaginary_modes": true, "most_imaginary_frequency_cm-1": -27, "most_imaginary_at": "Γ", "highest_frequency_cm-1": 266, "optical_frequencies_at_gamma_cm-1": [-27, 41, 56, 85, 86, 107, 123, 248, 266], "frequencies_at_zone_boundary_cm-1": {"q = (0, 0, 1/2)": [21, 21, 40, 40, 65, 65, 74, 74, 120, 120, 253, 253], "q = (1, 0, 0)": [25, 33, 41, 69, 72, 79, 82, 94, 110, 126, 248, 256], "q = (1/2, 1/2, 0)": [39, 39, 60, 60, 78, 78, 90, 90, 96, 96, 245, 245], "q = (1/2, 1/2, 1/2)": [40, 40, 58, 58, 80, 80, 84, 84, 92, 92, 251, 251], "q = (1, 0, 1/2)": [51, 51, 69, 69, 69, 69, 88, 88, 118, 118, 246, 246]}, "dispersion_cm-1": {"(ζ, 0, 0)": {"ζ = 0": [-27, 0, 0, 0, 41, 56, 85, 86, 107, 123, 248, 266], "ζ = 1/4*": [-22, 11, 15, 26, 47, 59, 86, 87, 107, 124, 247, 264], "ζ = 1/2*": [4, 22, 28, 48, 59, 67, 88, 90, 109, 125, 246, 260], "ζ = 3/4*": [25, 27, 37, 64, 68, 75, 85, 93, 109, 126, 247, 257], "ζ = 1": [25, 33, 41, 69, 72, 79, 82, 94, 110, 126, 248, 256]}, "(0, ζ, 0)": {"ζ = 0": [-27, 0, 0, 0, 41, 56, 85, 86, 107, 123, 248, 266], "ζ = 1/4*": [26, 31, 42, 45, 59, 65, 84, 87, 106, 109, 248, 253], "ζ = 1/2*": [47, 48, 49, 55, 81, 83, 86, 88, 97, 98, 243, 247], "ζ = 3/4*": [44, 55, 65, 65, 65, 80, 89, 91, 102, 111, 245, 248], "ζ = 1": [25, 33, 41, 69, 72, 79, 82, 94, 110, 126, 248, 256]}, "(0, 0, ζ)": {"ζ = 0": [-27, 0, 0, 0, 41, 56, 85, 86, 107, 123, 248, 266], "ζ = 1/8*": [-16, 5, 16, 16, 39, 59, 84, 84, 108, 123, 248, 265], "ζ = 1/4*": [10, 22, 30, 33, 36, 64, 80, 82, 112, 123, 249, 262], "ζ = 3/8*": [15, 27, 34, 39, 53, 69, 74, 79, 116, 123, 250, 258], "ζ = 1/2": [21, 21, 40, 40, 65, 65, 74, 74, 120, 120, 253, 253]}}, "density_of_states": {"bin_width_cm-1": 20, "percent_of_modes": [1, 10, 19, 19, 20, 11, 2, 0, 0, 0, 0, 0, 16, 0], "percent_imaginary": 0.3}, "mean_frequency_cm-1": null, "zero_point_energy_meV_per_atom": null, "vibrational_entropy_J_per_K_mol_atoms": null, "isochoric_heat_capacity_J_per_K_mol_atoms": null}, "measured": ["Measured: highest zone-centre phonon 302 cm⁻¹ (Raman spectroscopy)."], "structure": {"cell": {"a": 6.752, "b": 4.168, "c": 8.669}, "sites": [["Br", "8f", 0, 0.1454, 0.1167]], "relaxed_in": "r²SCAN+rVV10", "starting_structure": "a measured one from the Crystallography Open Database"}, "ground_state": {"method": "r²SCAN+rVV10", "program": "our DFT code", "energy_above_hull_meV_per_atom": 0, "magnetic_order": "none"}, "notes_on_the_results": {"notes": ["There are imaginary modes at 1 of the 12 wavevectors that were calculated. The lowest calculated mode is 27i cm⁻¹ at Γ. It moves the atoms mostly along b. So the crystal would distort at 0 K, unless zero-point motion prevents it. Heat can make such a structure stable, which harmonic phonons can't show.", "The sums over the modes don't count as values, since they need every mode to be real. With every imaginary mode, which is 0.3% of all, taken as a real one of the same size, the sums over the zone give a mean frequency of 100 cm⁻¹, a zero-point energy of 18.7 meV per atom, and at 298 K an entropy of 48.8 and a heat capacity of 24.2 J/(K·mol of atoms). The lowest gap in the spectrum runs from 126 to 243 cm⁻¹.", "The remaining notes are on the crystal's structure and ground state.", "Its volume ends 5% smaller and its cell's b ends 7% shorter than in the measured structure from which it began. The calculation leaves out thermal and zero-point expansion.", "Learned potentials relaxed some other structures of this formula and put them higher, and DFT didn't calculate them, so one may still be lower.", "In our tests on crystals of molecules, so narrow a gap in r²SCAN+rVV10 was typically 25 to 40% narrower than HSE06's, which may itself be too narrow."]}, "run_times": {"this_property": ["Our DFT code, r²SCAN+rVV10 single point, 17 runs: from 9 s (4 atoms, 192 k-points) to 24 s (8 atoms, 96 k-points) on 4 vCPUs (Intel Xeon), summing to 5.5 min.", "Our DFT code, r²SCAN+rVV10 single point, 16 runs: from 8 s (12 atoms, 64 k-points) to 21 s (24 atoms, 32 k-points) on 16 vCPUs, summing to 3.5 min.", "phonopy, phonon spectrum and thermal properties from given force constants (4 atoms): 1 s on 4 vCPUs (Intel Xeon).", "phonopy, phonon density of states from given force constants (4 atoms): 3 s on 4 vCPUs (AMD EPYC).", "phonopy, phonon dispersion from given force constants (4 atoms): 2 s on 4 vCPUs (AMD EPYC).", "Together these used 78 vCPU-minutes."]}}